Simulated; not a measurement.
{"formula": "MnMoO4", "space_group": "C2/m", "property": "formation and cohesive energy", "units": {"formation energy": "eV per atom", "cohesive energy": "eV per atom"}, "notes": ["The measured volume is a single paper's, mostly at room temperature, and other papers' can differ from it by 1 or 2%.", "These energies are for 0 K, without zero-point motion, and without spin–orbit coupling unless their method names it.", "The starting structure is a measured one from the Crystallography Open Database, with 24 atoms in the primitive cell.", "The ground states with a U are in r²SCAN+U (U = 1.7 eV on Mn and 2.7 eV on Mo) and PBE+U (U = 3.9 eV on Mn and 4.38 eV on Mo).", "Each ground state has the lowest of a few collinear magnetic orders, which needn't be the real crystal's.", "A method without structure_from relaxed the crystal itself. Its time sums all of its runs on this crystal, with any search of magnetic orders. A method with structure_from starts from that ground state, whose runs its time leaves out, and so does one with relaxed_again_from, which then relaxes the crystal by its own method. Runs on elements and free atoms, which many crystals share, are mostly left out too. Machines differ, so like runs' times can differ severalfold. K-points are counted before symmetry."], "caution": "Some of these results are doubtful; see the notes after them.", "calculated": {"learned potentials": [{"method": "PET-OMATPES (a learned potential that was trained on r²SCAN), at its own relaxed structure and not DFT's", "program": "UPET 0.3.1; MACE 0.3.16; ASE 3.30", "values": {"formation energy": -2.15}, "vCPU_hours": 2.6, "longest_run": "The learned potentials MACE-MPA-0, PET-MAD, PET-OMat and PET-OMATPES, relaxation in each (76 atoms): 4.5 min on 4 vCPUs (AMD EPYC)"}], "the local density approximation": [{"method": "LDA", "program": "our DFT code", "notes": ["Its PAW files were made for PBE, and in tests two programs' LDA formation energies typically differed by 0.01 eV per atom, and by 0.02 in oxides."], "caution": "Some of these results are doubtful; see the notes after them.", "values": {"formation energy": -2.006}, "volume_above_measured_percent": -15.0, "magnetic_order": "antiferromagnetic", "vCPU_hours": 7.0, "longest_run": "Our DFT code, LDA single point with band energies (48 atoms, 72 k-points, bands at 30 k-points, spin-polarised): 3.7 min on 16 vCPUs (Intel Xeon)", "notes_on_the_results": {"notes": ["Its relaxation moved far from the starting structure, so its bonding may differ from the real crystal's."]}}], "GGAs": [{"method": "BLYP", "program": "our DFT code", "values": {"formation energy": -2.034}, "volume_above_measured_percent": 4.9, "magnetic_order": "antiferromagnetic", "vCPU_hours": 3.2, "longest_run": "Our DFT code, BLYP single point with band energies (48 atoms, 60 k-points, bands at 51 k-points, spin-polarised): 1.8 min on 16 vCPUs (Intel Xeon)"}, {"method": "PBE", "program": "VASP 6.6.1", "values": {"formation energy": -1.851}, "volume_above_measured_percent": 2.1, "magnetic_order": "antiferromagnetic"}, {"method": "PBE", "program": "our DFT code", "values": {"formation energy": -1.851}, "volume_above_measured_percent": 1.5, "magnetic_order": "antiferromagnetic", "vCPU_hours": 3.5, "longest_run": "Our DFT code, PBE single point (48 atoms, 60 k-points, spin-polarised): 2.6 min on 16 vCPUs (Intel Xeon)"}, {"method": "PBEsol", "program": "our DFT code", "values": {"formation energy": -1.814}, "volume_above_measured_percent": -3.8, "magnetic_order": "antiferromagnetic", "vCPU_hours": 3.6, "longest_run": "Our DFT code, PBEsol single point with band energies (48 atoms, 60 k-points, bands at 75 k-points, spin-polarised): 2.9 min on 16 vCPUs (Intel Xeon)"}, {"method": "PBEsol", "program": "VASP 6.6.1", "values": {"formation energy": -1.819}, "volume_above_measured_percent": -4.2, "magnetic_order": "antiferromagnetic", "notes_on_the_results": {"notes": ["Its relaxed structure has space group P-1."]}}, {"method": "revPBE", "program": "our DFT code", "values": {"formation energy": -1.779}, "volume_above_measured_percent": 5.8, "magnetic_order": "antiferromagnetic", "vCPU_hours": 2.9, "longest_run": "Our DFT code, revPBE single point with band energies (48 atoms, 60 k-points, bands at 51 k-points, spin-polarised): 2.4 min on 16 vCPUs (Intel Xeon)"}, {"method": "RPBE", "program": "our DFT code", "values": {"formation energy": -1.798}, "volume_above_measured_percent": 7.0, "magnetic_order": "antiferromagnetic", "vCPU_hours": 3.2, "longest_run": "Our DFT code, RPBE single point with band energies (48 atoms, 60 k-points, bands at 51 k-points, spin-polarised): 3.4 min on 16 vCPUs (Intel Xeon)"}], "GGAs with dispersion forces": [{"method": "BEEF-vdW", "program": "VASP 6.6.1", "values": {"formation energy": -1.941}, "volume_above_measured_percent": 5.0, "magnetic_order": "antiferromagnetic"}, {"method": "optB86b-vdW", "program": "VASP 6.6.1", "values": {"formation energy": -1.949}, "volume_above_measured_percent": -1.6, "magnetic_order": "antiferromagnetic"}, {"method": "optB88-vdW", "program": "VASP 6.6.1", "values": {"formation energy": -2.05}, "volume_above_measured_percent": -0.7, "magnetic_order": "antiferromagnetic"}, {"method": "PBE+D3", "program": "our DFT code", "caution": "Some of these results are doubtful; see the notes after them.", "values": {"formation energy": -1.877}, "volume_above_measured_percent": -1.6, "magnetic_order": "antiferromagnetic", "vCPU_hours": 4.2, "longest_run": "Our DFT code, PBE+D3 single point with band energies (48 atoms, 60 k-points, bands at 51 k-points, spin-polarised): 2.8 min on 16 vCPUs (Intel Xeon)"}, {"method": "rev-vdW-DF2", "program": "VASP 6.6.1", "values": {"formation energy": -1.941}, "volume_above_measured_percent": -1.3, "magnetic_order": "antiferromagnetic"}, {"method": "revPBE+D3", "program": "our DFT code", "caution": "Some of these results are doubtful; see the notes after them.", "values": {"formation energy": -1.819}, "volume_above_measured_percent": -1.1, "magnetic_order": "antiferromagnetic", "vCPU_hours": 3.8, "longest_run": "Our DFT code, revPBE+D3 single point with band energies (48 atoms, 60 k-points, bands at 51 k-points, spin-polarised): 1.7 min on 16 vCPUs (Intel Xeon)"}, {"method": "rVV10", "program": "VASP 6.6.1", "values": {"formation energy": -1.988}, "volume_above_measured_percent": 0.3, "magnetic_order": "antiferromagnetic"}, {"method": "vdW-DF-cx", "program": "VASP 6.6.1", "values": {"formation energy": -1.871}, "volume_above_measured_percent": -2.2, "magnetic_order": "antiferromagnetic", "notes_on_the_results": {"notes": ["Its formation energy is from antiferromagnetic fcc Mn (space group Fm-3m, not its usual form), bcc Mo (space group Im-3m) and O₂ molecules."]}}, {"method": "vdW-DF2", "program": "VASP 6.6.1", "values": {"formation energy": -2.203}, "volume_above_measured_percent": 5.8, "magnetic_order": "antiferromagnetic"}, {"method": "vdW-DF3-opt2", "program": "VASP 6.6.1", "values": {"formation energy": -1.963}, "volume_above_measured_percent": -2.1, "magnetic_order": "antiferromagnetic", "notes_on_the_results": {"notes": ["Its formation energy is from antiferromagnetic fcc Mn (space group Fm-3m, not its usual form), bcc Mo (space group Im-3m) and O₂ molecules."]}}, {"method": "BEEF-vdW, with its ensemble's spread", "program": "VASP 6.6.1", "relaxed_again_from": "r²SCAN+U", "magnetic_order_of_its_ground_state": "antiferromagnetic", "uncertainty_of_the_calculation": {"formation energy": 0.24}, "values": {"formation energy": -1.941}}], "meta-GGAs": [{"method": "LAK", "program": "VASP 6.6.1", "values": {"formation energy": -2.277}, "volume_above_measured_percent": 1.3, "magnetic_order": "antiferromagnetic"}, {"method": "MS2", "program": "VASP 6.6.1", "values": {"formation energy": -1.907}, "volume_above_measured_percent": -0.9, "magnetic_order": "antiferromagnetic", "notes_on_the_results": {"notes": ["Its formation energy is from antiferromagnetic distorted δ-Mn (space group I4/mmm, not its usual form), bcc Mo (space group Im-3m) and O₂ molecules."]}}, {"method": "revTPSS", "program": "VASP 6.6.1", "notes": ["In our tests this functional took one or more elements, which it isn't run on, to energies that seem too low by over 0.1 eV per atom. A compound could do the same."], "values": {"formation energy": -1.775}, "volume_above_measured_percent": -0.2, "magnetic_order": "antiferromagnetic"}, {"method": "r²SCAN", "program": "our DFT code", "values": {"formation energy": -2.136, "cohesive energy": 5.51}, "volume_above_measured_percent": -0.6, "magnetic_order": "antiferromagnetic", "vCPU_hours": 4.0, "longest_run": "Our DFT code, r²SCAN single point with band energies (48 atoms, 72 k-points, bands at 26 k-points, spin-polarised): 3.2 min on 16 vCPUs (Intel Xeon)", "notes_on_the_results": {"notes": ["Its formation energy is from antiferromagnetic δ-Mn (space group Im-3m, lower in r²SCAN than its usual form), bcc Mo (space group Im-3m) and O₂ molecules."]}}, {"method": "r²SCAN", "program": "VASP 6.6.1", "values": {"formation energy": -2.147, "cohesive energy": 5.49}, "volume_above_measured_percent": -0.6, "magnetic_order": "antiferromagnetic, undecided", "notes_on_the_results": {"notes": ["Its formation energy is from antiferromagnetic δ-Mn (space group Im-3m, lower in r²SCAN than its usual form), bcc Mo (space group Im-3m) and O₂ molecules."]}}, {"method": "r²SCAN", "program": "ABINIT 10.8.3", "notes": ["With this program's PAW files, the formation energies of some oxides, nitrides and fluorides lay 0.04 to 0.07 eV per atom from another program's in tests."], "values": {"formation energy": -2.127}, "volume_above_measured_percent": -0.5, "magnetic_order": "antiferromagnetic", "notes_on_the_results": {"notes": ["Its formation energy is from antiferromagnetic δ-Mn (space group Im-3m, lower in r²SCAN than its usual form), bcc Mo (space group Im-3m) and O₂ molecules."]}}, {"method": "r²SCAN+D3", "program": "our DFT code", "caution": "Some of these results are doubtful; see the notes after them.", "values": {"formation energy": -2.154}, "volume_above_measured_percent": -1.8, "magnetic_order": "antiferromagnetic", "vCPU_hours": 4.5, "longest_run": "Our DFT code, r²SCAN+D3 single point with band energies (48 atoms, 72 k-points, bands at 51 k-points, spin-polarised): 3.3 min on 16 vCPUs (AMD EPYC)"}, {"method": "r²SCAN+D4", "program": "our DFT code", "values": {"formation energy": -2.173}, "volume_above_measured_percent": -1.6, "magnetic_order": "antiferromagnetic", "vCPU_hours": 4.0, "longest_run": "Our DFT code, r²SCAN+D4 single point with band energies (48 atoms, 72 k-points, bands at 26 k-points, spin-polarised): 1.7 min on 16 vCPUs (Intel Xeon)"}, {"method": "r²SCAN+rVV10", "program": "our DFT code", "values": {"formation energy": -2.149, "cohesive energy": 5.63}, "volume_above_measured_percent": -2.0, "magnetic_order": "antiferromagnetic", "vCPU_hours": 4.2, "longest_run": "Our DFT code, r²SCAN+rVV10 single point with band energies (48 atoms, 72 k-points, bands at 54 k-points, spin-polarised): 4.5 min on 16 vCPUs (Intel Xeon)", "notes_on_the_results": {"notes": ["Its formation energy is from antiferromagnetic δ-Mn (space group Im-3m, lower in r²SCAN+rVV10 than its usual form), bcc Mo (space group Im-3m) and O₂ molecules."]}}, {"method": "SCAN", "program": "VASP 6.6.1", "values": {"formation energy": -2.124}, "volume_above_measured_percent": -1.5, "magnetic_order": "antiferromagnetic"}], "functionals with a Hubbard U": [{"method": "PBE+U", "program": "our DFT code", "is_fitted_to_such_measurements": true, "notes": ["The reference energies of O₂, F₂, Cl₂ and each metal with a U, and most values of U, were fitted to measured formation enthalpies, which may have included this crystal's."], "values": {"formation energy": -2.088}, "volume_above_measured_percent": 6.1, "magnetic_order": "antiferromagnetic", "vCPU_hours": 2.8, "longest_run": "Our DFT code, PBE+U single point with band energies (48 atoms, 60 k-points, bands at 51 k-points, spin-polarised): 96 s on 16 vCPUs (AMD EPYC)"}, {"method": "r²SCAN+U", "program": "our DFT code", "is_fitted_to_such_measurements": true, "notes": ["The reference energies of O₂, F₂, Cl₂ and each metal with a U, and most values of U, were fitted to measured formation enthalpies, which may have included this crystal's."], "values": {"formation energy": -2.05}, "volume_above_measured_percent": 1.1, "magnetic_order": "antiferromagnetic", "vCPU_hours": 1.9, "H100_GPU_hours": 0.0019, "longest_run": "Our DFT code, r²SCAN+U single point (48 atoms, 12 k-points, spin-polarised, light settings): 80 s on 4 vCPUs (AMD EPYC 7R32)"}], "hybrid functionals": [{"method": "B3LYP", "program": "our DFT code", "values": {"formation energy": -2.23}, "volume_above_measured_percent": 3.9, "magnetic_order": "antiferromagnetic", "vCPU_hours": 14, "longest_run": "Our DFT code, B3LYP single point (48 atoms, 9 k-points, spin-polarised): 8.1 min on 32 vCPUs (AMD EPYC)"}, {"method": "HSE06", "program": "our DFT code", "values": {"formation energy": -2.03}, "volume_above_measured_percent": 1.5, "magnetic_order": "antiferromagnetic", "vCPU_hours": 15, "longest_run": "Our DFT code, HSE06 single point (48 atoms, 9 k-points, spin-polarised): 11 min on 32 vCPUs (AMD EPYC)"}, {"method": "HSEsol", "program": "our DFT code", "values": {"formation energy": -2.051}, "volume_above_measured_percent": -1.8, "magnetic_order": "antiferromagnetic", "vCPU_hours": 36, "longest_run": "Our DFT code, HSEsol relaxation (48 atoms, 9 k-points, spin-polarised, 7 steps): 18 min on 32 vCPUs (AMD EPYC)"}, {"method": "PBE0", "program": "our DFT code", "values": {"formation energy": -2.041}, "volume_above_measured_percent": 1.5, "magnetic_order": "antiferromagnetic", "vCPU_hours": 14, "longest_run": "Our DFT code, PBE0 single point (48 atoms, 9 k-points, spin-polarised): 8.1 min on 32 vCPUs (AMD EPYC)"}, {"method": "r²SCAN0", "program": "our DFT code", "values": {"formation energy": -2.165}, "volume_above_measured_percent": -0.3, "magnetic_order": "antiferromagnetic", "vCPU_hours": 13, "longest_run": "Our DFT code, r²SCAN0 single point (48 atoms, 9 k-points, spin-polarised): 5.0 min on 32 vCPUs (AMD EPYC)"}, {"method": "r²SCANh", "program": "our DFT code", "values": {"formation energy": -2.156}, "volume_above_measured_percent": -0.4, "magnetic_order": "antiferromagnetic", "vCPU_hours": 13, "longest_run": "Our DFT code, r²SCANh single point (48 atoms, 9 k-points, spin-polarised): 5.8 min on 32 vCPUs (AMD EPYC)"}]}, "without_a_value": [{"methods": ["AM05 in VASP"], "why": "It ran, and gave no value of this that we count. Its report says: Elemental O couldn't be calculated in AM05, so there is no formation energy."}, {"methods": ["r²SCAN-L in VASP"], "why": "Our set-up doesn't run it."}, {"methods": ["OFR2 in VASP"], "why": "Our set-up doesn't run it."}, {"methods": ["AFQMC on cohesion"], "why": "Our set-up doesn't run it: As it's set up here, AFQMC walks closed shells at one k-point, so it takes only an insulator without moments, and this crystal isn't one."}, {"methods": ["diffusion Monte Carlo on cohesion"], "why": "Our set-up doesn't run it: As it's set up here, diffusion Monte Carlo takes only an insulator without moments, and this crystal isn't one."}, {"methods": ["the RPA on formation and cohesion"], "why": "Our set-up doesn't run it: For the magnetic cell of this crystal, with 48 atoms in 679 Å³, one of the RPA's runs could outlast the 20 hours on 32 vCPUs that a run is given here. The time also goes by a cell's electrons and its symmetry, and is longer for a metal, a magnet or a narrow gap, which take a finer k-mesh here."}], "notes_on_the_results": {"notes_on_several_methods": [{"methods": ["BLYP", "PBE", "PBEsol", "revPBE", "RPBE", "BEEF-vdW"], "note": "Its formation energy is from α-Mn (space group I-43m, taken as ferrimagnetic, unlike the real metal), bcc Mo (space group Im-3m) and O₂ molecules."}, {"methods": ["optB86b-vdW", "optB88-vdW", "PBE+D3", "rev-vdW-DF2", "revPBE+D3", "rVV10", "vdW-DF2", "revTPSS"], "note": "Its formation energy is from antiferromagnetic γ-Mn (space group I4/mmm, not its usual form), bcc Mo (space group Im-3m) and O₂ molecules."}, {"methods": ["PBE+D3", "revPBE+D3", "r²SCAN+D3", "HSE06+D3"], "note": "D3's coefficients change steeply with this crystal's size, which may have given it a false cell, energy, modulus or magnetic order."}, {"methods": ["LAK", "r²SCAN+D3", "r²SCAN+D4", "SCAN", "B3LYP", "HSE06", "HSEsol", "PBE0", "r²SCAN0", "r²SCANh"], "note": "Its formation energy is from antiferromagnetic δ-Mn (space group Im-3m, not its usual form), bcc Mo (space group Im-3m) and O₂ molecules."}]}}